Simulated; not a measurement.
{"step": "Hf(N(CH3)2)Cp(NH)* → Hf(HN(CH3)2)CpN*", "abbreviations": {"Cp": "cyclopentadienyl, C5H5"}, "face": "HfN(100)", "about": "Part of a network of reactions for the thermal atomic layer deposition of HfN on itself. The slab was cut from the crystal at rev-vdW-DF2's lattice (a = 4.529 Å), and is 6.9 Å thick, with its lowest 50% of atoms held and Hf and N outermost. In rev-vdW-DF2 it had the lowest surface energy of 6 endings with the film's own formula, of 6 low-index faces that aren't polar, each in its smallest cell. In rev-vdW-DF2's tests of this slab with Cl, CO and an adatom, a finer k-mesh than the energies' moved an energy of adsorption by up to 0.02 eV (1.1%), a wider cell (where the site was the same) by 0.01 eV (0.6%), and more held layers by 0.07 eV (3.0%), where the percentages are of those energies' mean size. Its low work function can bring the program's warning of density in the vacuum, but 7.5 Å more vacuum moved the energies of NH₃, NH₂ and Br by at most 0.001 eV (0.1% of their binding). Vibrations are taken on a rigid slab, so by the reduced mass the stretch of a bond to one of its N, other than H's, can be a quarter or more too low.", "method": "Plane-wave PAW DFT in our DFT code. rev-vdW-DF2 made the structures and vibrations, from starts that learned potentials proposed, and r²SCAN+rVV10, optB88-vdW and RPBE are single points on those structures. optB88-vdW is close kin to rev-vdW-DF2, so their agreement shows little, and RPBE has no dispersion, so it binds large fragments too weakly. A star marks what is adsorbed. Each fragment is alone in its cell on a clean face, where a film that grows is crowded and rough. Energies are electronic, with no zero-point energy unless they say so. The slab is Hf60N60, with its lowest 60 atoms held, in a cell of 1.54 nm² by 25 Å, with a dipole correction. Its k-mesh is 2×2 shifted for structures and 3×3 shifted for energies, which are extrapolated from a Gaussian smearing of 0.2 eV. Each energy had a search for lower electronic states. rev-vdW-DF2's also tested for a magnet, and the other methods have spin only where it found one. Wavenumbers are with the slab held still, so by the reduced mass the stretch of a bond to one of its atoms is too low, by up to about half where that atom is much the lighter. Reactants and products are each at their lowest found, and apart, from runs that aren't among those timed here. Atoms count as bonded within 1.22 times the sum of their covalent radii plus 0.1 Å, and hollows of different stacking aren't told apart.", "search": "The learned potential PET-MAD began 18 scans and 40 guesses with the bonds half made, and refined the lowest, which it also tried at 24 other places. Another learned potential climbed from 32 copies of the lowest tops. DFT tried 3 of the lowest paths, and a lower one may exist. Moves between sites and conformers are taken to be faster than the step. One calculator jumped between all these structures, which is the likely cause of any warning on its trajectory's energy.", "known_errors": ["Against 15 barriers of small molecules on Ru, Rh, Ir and NiAl, derived from measurements (three are those of functionals that match molecular beams, one of them RPBE), the mean absolute error was 0.41 eV (46% of the mean size) in rev-vdW-DF2, 0.50 (55%) in r²SCAN+rVV10, 0.35 (39%) in optB88-vdW and 0.16 (18%) in RPBE. On average rev-vdW-DF2 put the 7 from the gas 0.56 eV (77%) too low, the 5 splittings on the surface 0.29 eV (31%) too low and the 3 recombinations 0.28 eV (22%) too high. In rev-vdW-DF2, 29 differences between them of over 0.2 eV (0.87 on average) were 58% off, and 86% had the right sign. So rev-vdW-DF2 missed our pass mark (0.2 eV and 25%, with differences under 50% off and 85% right in sign). RPBE met it. Trends between faces are barely tested. No measured case had a halogen, a precursor or a large ligand, or was on Mo or a silicide.", "In all 26 whole reactions that were checked against tabulated enthalpies (of metal halides, carbonyls and RuO₄), all four methods put the way from the gaseous precursor to the film too far uphill, by a mean 1.6 to 1.9 eV a molecule (47% to 57% of the mean size). Their spread doesn't show this error, and how it's shared among the steps is unknown.", "A random 162 steps were searched again on PET-MAD alone, about three times as hard and from another seed. In rev-vdW-DF2 its top was over 0.1 eV lower (about 14% of a typical barrier) in 24, and that much higher in 11. Only 10 of the lower ones were converged saddles that lead to the products, and those were at most 0.5 eV lower.", "As a test of the program alone, VASP made r²SCAN+rVV10 single points on the same structures for 1099 steps of smaller fragments without spin. Its barriers differed from our DFT code's by a mean 0.004 eV (0.6% of their mean size), and by at most 0.03."], "outcome": "The top is a saddle that was converged on DFT's forces, with a negative curvature along its mode. DFT relaxations from its two sides gave the structures before and after it. Those could stop at 0.05 eV/Å, so either may be a shelf and no true minimum.", "top_above_the_reactants_eV": {"rev-vdW-DF2": 2.81, "r²SCAN+rVV10": 2.88, "optB88-vdW": 2.84, "RPBE": 2.46, "range": "0.42 eV, 15% of their mean size (0.07 eV without RPBE)"}, "reaction_energy_eV": {"rev-vdW-DF2": 2.09, "r²SCAN+rVV10": 2.22, "optB88-vdW": 2.11, "RPBE": 1.73, "range": "0.49 eV, 24% of their mean size (0.13 eV without RPBE)", "signs": "agree"}, "rates": {"about": "By transition-state theory, at kT/h over the highest in free energy of the top and the two sides, with no tunnelling, diffusion or count of equivalent paths. Where two fragments meet, a constant is per site, and is to be multiplied by both coverages. The adsorbate's atoms vibrate harmonically on a rigid slab, with imaginary modes and those under 50 cm⁻¹ raised to that, which understates the entropy of what is loosely bound.", "°C": [200, 300, 400], "forward": {"rev-vdW-DF2_zero_point_change_to_the_top_eV": -0.13, "rev-vdW-DF2_prefactor_over_the_top_at_300_°C_per_s": "3.7e+13", "log10_rate_constant_per_s": {"rev-vdW-DF2": [-15.0, -10.0, -6.4], "r²SCAN+rVV10": [-15.7, -10.6, -6.9], "optB88-vdW": [-15.4, -10.3, -6.7], "RPBE": [-11.3, -6.9, -3.9], "range": [4.4, 3.7, 3.0], "range_without_RPBE": [0.7, 0.6, 0.5]}}, "backward": {"rev-vdW-DF2_zero_point_change_to_the_top_eV": -0.19, "rev-vdW-DF2_prefactor_over_the_top_at_300_°C_per_s": "8.3e+12", "log10_rate_constant_per_s": {"rev-vdW-DF2": [7.2, 8.3, 9.0], "r²SCAN+rVV10": [7.9, 8.8, 9.5], "optB88-vdW": [7.1, 8.2, 8.9], "RPBE": [7.1, 8.2, 8.9], "range": [0.8, 0.6, 0.6], "range_without_RPBE": [0.8, 0.6, 0.6]}}}, "in_rev-vdW-DF2": {"apart": {"Hf(N(CH3)2)Cp(NH)*": "Hf to 4 Hf and 1 N; N to 1 Hf (×2)", "Hf(HN(CH3)2)CpN*": "Hf to 4 Hf and 1 N; C to 1 Hf; N to 1 Hf"}, "along_the_path": {"before": {"eV_against_the_top_on_the_structures_mesh": -2.82, "parting_N21–H22_Å": 1.02, "forming_N6–H22_Å": 3.85, "bonded": "Hf to 4 Hf and 1 N; N to 1 Hf (×2)"}, "top": {"eV_against_the_top_on_the_structures_mesh": 0.0, "parting_N21–H22_Å": 1.26, "forming_N6–H22_Å": 1.36, "bonded": "Hf to 4 Hf and 1 N; C to 1 Hf; H to 1 Hf; N to 1 Hf"}, "after": {"eV_against_the_top_on_the_structures_mesh": -0.7, "parting_N21–H22_Å": 2.86, "forming_N6–H22_Å": 1.03, "bonded": "Hf to 4 Hf and 1 N; N to 1 Hf"}}, "at_the_top": {"bonds_to_the_slab_Å": {"Hf1–N(s)": [2.29], "Hf1–Hf(s)": [3.1, 3.1, 3.44, 3.64], "C13–Hf(s)": [2.67], "H14–Hf(s)": [2.29], "N21–Hf(s)": [1.98]}, "own_bonds_Å": {"Hf1–N6": 2.33, "C2–N6": 1.45, "N6–C7": 1.45, "Hf1–C11": 2.56, "Hf1–C13": 2.63, "C11–C13": 1.43, "Hf1–C15": 2.66, "C13–C15": 1.43, "Hf1–C17": 2.59, "C15–C17": 1.41, "Hf1–C19": 2.53, "C11–C19": 1.41, "C17–C19": 1.43, "Hf1–N21": 2.01, "Hf1–H22": 2.15, "N21–H22": 1.26}, "bader_charge_e": -0.66, "bader_charges_e": {"Hf1": 1.69, "C2": 0.34, "N6": -1.12, "C7": 0.34, "C11": -0.18, "C13": -0.3, "C15": -0.13, "C17": -0.11, "C19": -0.16, "N21": -1.51}, "work_function_eV": {"clean": 2.87, "with_it": 3.15}, "d_band_centre_of_the_bonded_atoms_when_clean_eV": 1.44, "largest_move_of_a_slab_atom_Å": 0.33, "wavenumbers_cm-1": "1227i 41 45 61 79 86 89 110 120 152 182 194 202 205 243 259 267 280 363 458 582 585 590 715 721 760 799 816 824 873 901 926 970 996 1031 1036 1051 1058 1109 1119 1133 1202 1224 1296 1335 1356 1374 1402 1404 1410 1419 1428 1437 1459 1520 2823 2847 2850 2876 2927 2949 2977 3120 3132 3135 3151", "structure_Å": "Hf1 0.00 0.00 2.34; C2 1.61 0.91 5.06; H3 2.49 1.50 5.40; H4 1.43 0.14 5.84; H5 0.75 1.60 5.04; N6 1.83 0.35 3.74; C7 3.05 -0.43 3.69; H8 3.92 0.15 4.06; H9 3.25 -0.76 2.66; H10 2.99 -1.35 4.31; C11 -2.25 -0.81 3.24; H12 -3.16 -0.28 2.96; C13 -1.73 -1.97 2.57; H14 -2.33 -2.63 1.93; C15 -0.58 -2.41 3.30; H16 0.03 -3.27 3.06; C17 -0.40 -1.53 4.39; H18 0.40 -1.59 5.13; C19 -1.43 -0.54 4.35; H20 -1.56 0.28 5.06; N21 0.67 1.88 2.15; H22 1.54 1.39 2.91; Hf(s) -2.36 1.28 -0.11; Hf(s) 0.81 2.09 0.19; Hf(s) -1.55 -1.89 -0.09; Hf(s) 1.64 -1.14 -0.03; N(s) -0.39 0.08 0.08"}}, "run_times": ["a search for a fragment's poses with the learned potential PET-MAD (142 atoms): 1,361 s on 16 vCPUs (Intel Xeon).", "a search for a step's saddles with the learned potential PET-MAD (142 atoms): 1,331 s on 16 vCPUs (Intel Xeon).", "rev-vdW-DF2 search for a saddle and its ends in our DFT code, with the learned potential PET-MAD choosing the steps, 2 runs (142 atoms): 2,787 to 3,447 s each on 16 vCPUs (AMD EPYC).", "rev-vdW-DF2 relaxation of a slab in our DFT code (120 atoms): 125 s on 16 vCPUs (AMD EPYC).", "a run of our DFT code that needed more memory, 2 runs (120 to 142 atoms): 286 to 1,107 s each on 16 vCPUs (Intel Xeon).", "rev-vdW-DF2 single point on a slab in our DFT code, with a search for lower electronic states, 2 runs (120 to 142 atoms): 928 to 1,193 s each on 32 vCPUs (AMD EPYC).", "r²SCAN+rVV10 single point on a slab in our DFT code, with a search for lower electronic states, 2 runs (120 to 142 atoms): 899 to 1,018 s each on 16 vCPUs (Intel Xeon).", "optB88-vdW single point on a slab in our DFT code, with a search for lower electronic states, 2 runs (120 to 142 atoms): 219 to 601 s each on 16 vCPUs (AMD EPYC, Intel Xeon).", "RPBE single point on a slab in our DFT code, with a search for lower electronic states, 2 runs (120 to 142 atoms): 162 to 217 s each on 16 vCPUs (AMD EPYC).", "rev-vdW-DF2 single point on a slab in our DFT code, with a search for lower electronic states (120 atoms): 70 s on 16 vCPUs (AMD EPYC).", "searches for saddles and their ends with a learned potential, and not DFT (142 atoms): 16 s on one shared H100.", "rev-vdW-DF2 force constants of an adsorbate by finite differences in our DFT code, 4 runs (142 atoms): 1,386 to 3,353 s each on 16 vCPUs (AMD EPYC, Intel Xeon)."]}